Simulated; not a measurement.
{"formula": "TbCrO4", "space_group": "I4_122", "property": "band gap", "method": {"name": "HSE06, without phonons or spin–orbit coupling", "program": "our DFT code", "known_error": "In our tests on 44 magnetic insulators of 3d metals, HSE06 missed the measured gap, mostly an edge of absorption, by 0.7 eV on average, and was usually too wide."}, "notes": ["The least direct gap is taken within one spin.", "HSE06's band edges were sought on its k-mesh, at points where the ground state's bands lie at or near their edges, and where its own levels pointed to a narrower gap. So a place that symmetry doesn't fix is usually taken from those bands, and is only rough.", "Real 4f levels can lie within the gap, and absorb light below it.", "HSE06 can hold up moments and open a false gap in a compound that is really a metal, as many with one d electron or a mixed valence are.", "Coordinates of k are in the reciprocal axes of the conventional cell.", "The remaining notes are on the crystal's structure and ground state.", "Tb is calculated as trivalent, with its 4f electrons held in the core, so their moment and levels are left out. Its PAW file is pslibrary's, regenerated with an added f projector that was set by agreement with VASP.", "r²SCAN+U can choose the wrong magnetic order, or give one to a crystal that really has none.", "With a U, an order of the d orbitals can distort a crystal far more than it really does."], "structure": {"cell": {"a": 7.14, "c": 6.255}, "sites": [["Tb", "4a", 0, 0, 0], ["Cr", "4b", 0, 0, 0.5], ["O", "16g", 0.005, 0.6822, 0.9235]], "relaxed_in": "r²SCAN+U (U = 1 eV on Cr)", "starting_structure": "a measured one from the Crystallography Open Database"}, "values": {"band_gap_eV": 2.01, "gap_type": "indirect", "valence_top_at": "near k = (0.44, 0.44, 0.44)", "conduction_bottom_at": "Γ", "least_direct_gap_eV": 2.31, "least_direct_gap_at": "near k = (0.22, 0.22, 0)", "sizes_of_the_largest_moments_within_atomic_spheres_μB": {"Cr": 0.79}}, "measured": ["Measured on TbCrO4 (I41/a): ordered moment 1.089 μB (for Cr, 2 K, neutron powder diffraction)."], "ground_state": {"method": "r²SCAN+U", "program": "our DFT code", "energy_above_hull_meV_per_atom": 0, "band_gap_eV": 0.39, "magnetic_order_without_4f_moments": "ferromagnetic"}, "notes_on_the_results": {"notes": ["Both edges belong to the majority spin.", "The remaining notes are on the crystal's structure and ground state.", "The crystal's structure is within 0.1 Å of space group I4_1/amd.", "The crystal's relaxation began in space group I4_1/amd with 12 atoms in the primitive cell, and didn't keep that symmetry."]}, "run_times": {"this_property": ["Our DFT code, HSE06 single point with band energies (12 atoms, 45 k-points, bands at 8 k-points, spin-polarised): 12 min on 16 vCPUs (AMD EPYC)."]}}